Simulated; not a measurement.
{"material": "TiCu2P", "space_group": "I4_1/amd (141)", "method": "Plane-wave PAW DFT in our DFT code, on a perfect, fully ordered crystal, which may really be disordered, or stable only at another pressure or temperature. The main method, r²SCAN, relaxed it at 0 K within its space group, and searched its primitive cell for a lower electronic or magnetic state. Its Fermi surface is in r²SCAN, PBEsol, LAK (the meta-GGA of Lebeda, Aschebrock and Kümmel) and HSE06, all from that structure and any moments, with no further search. Spin–orbit coupling is left out unless it's named. The interpolated bands were cut into sheets at a row of energies, for a thermal mean at 295 K, and Chambers's formula was summed over the electrons' semiclassical orbits on them, without magnetic breakdown. Except in any section on phonons, the scattering isn't calculated. Every state is assumed to have either the same mean free path λ or the same relaxation time, whose size then cancels from the weak-field Hall coefficient. In r²SCAN, PBEsol, LAK and HSE06 the sheets are the program's coarser ones, since the run with the usual ones failed. The Hall tensors for assumed scattering in r²SCAN, PBEsol, LAK and HSE06, at 295 K, and any bands' parts of them, come instead from further runs, in which our own code summed the weak-field limit of Chambers's formula over the sheets' triangles, with no orbits. Those sheets were cut at the usual accuracy, though in PBEsol without the program's optional refinement.", "definitions": "The Hall tensor R is that of E = (R B) × J, and is negative for electrons. Its mean is a third of its trace. The Hall density is 1/|eR|, from that mean, and counts the carriers only for a single round pocket. ρλ is the resistivity times an equal path, and its mean is that of the mean conductivity. The Hall mobility is the size of the mean R over the mean resistivity, so in an anisotropic metal it mixes directions. It's left out where the anisotropy is extreme, or puts it above the mobility for every choice of axes. The ballistic conductance is per area of the named plane. x lies along a, y in the plane of a and b, and z at right angles to both.", "tests": "Our tests, as shares of a Hall tensor's largest component (or of 0.5e-10 m³/C, if that is more), for assumed scattering: in the main method, finer meshes and sheets moved about 4,000 metals' tensors at 0 K by a median 0.3%, about one in 100 by over 10%, and the worst by 56%. Our own sum over the triangles stands in for the orbits where the usual sheets failed, where ρλ differs over tenfold between directions, or where the tensors at 0 and 295 K lie very far apart. In PBEsol, VASP with BoltzTraP2 repeated 131 cells of up to 8 atoms within a median 2.5% for equal paths and 5% for equal times, though a tenth were over about 20% off, and the worst 73%. The finer settings moved the mean transverse magnetoresistance at 100 T nm by a median 0.3% of itself and up to 20%, where it's over 0.001%. HSE06's k-mesh is twice as coarse as the others', and neither it nor the phonons' meshes were tested.", "lab_check": "Our Hall coefficients missed their lab check, which was fixed beforehand for equal paths. In 15 nonmagnetic compounds at room temperature, two of them silicides and none an aluminide, the main method's differed from the measured ones by a median 59%, with one sign wrong, and 5 of 14 elements' signs were wrong too. For equal times the compounds' differed by 57%, with no sign wrong. With the phonons' own scattering they differed by 39%, with no sign wrong, in the 14 that gave a value. Most of the measurements are of films or were read off figures, and three doubtful ones were left out. Other studies of three of our worst misses, which we looked for only afterwards, differ from those used by up to tenfold and lie nearer to ours, so these figures may overstate our errors up to twofold.", "doubts": ["Some of these results are doubtful; see the notes after them."], "with_the_phonons'_scattering": "Its phonons weren't calculated, so its stability is unchecked too.", "Hall_coefficient_at_295_K_for_assumed_scattering_1e-10_m3_C": {"r²SCAN": {"equal_mean_free_paths": {"field along a": -0.139, "field along c": -3.67, "mean": -1.31}, "equal_relaxation_times": {"field along a": 1.21, "field along c": -0.462, "mean": 0.651}}, "PBEsol": {"equal_mean_free_paths": {"field along a": 0.07, "field along c": -3.98, "mean": -1.28}, "equal_relaxation_times": {"field along a": 1.73, "field along c": -0.672, "mean": 0.927}}, "LAK": {"equal_mean_free_paths": {"field along a": -0.116, "field along c": -3.44, "mean": -1.23}, "equal_relaxation_times": {"field along a": 1.17, "field along c": -0.48, "mean": 0.619}}, "HSE06": {"equal_mean_free_paths": {"field along a": -0.273, "field along c": -3.23, "mean": -1.26}, "equal_relaxation_times": {"field along a": 0.351, "field along c": -0.529, "mean": 0.058}}}, "its_mean_for_equal_paths": {"sign": "All 4 methods with a value have it negative, though they share that assumption.", "range_across_methods_1e-10_m3_C": 0.08, "as_percent_of_their_mean_size": 6.3, "equal_times_give_the_opposite_sign_in": ["r²SCAN", "PBEsol", "LAK", "HSE06"]}, "by_band_in_r²SCAN_for_equal_paths": {"about": "The bands near the Fermi level, upwards in energy, but for those with next to no part. Two that a screw axis sticks together on a face of the zone count as one.", "bands": [{"percent_of_the_conductivity": 17.8, "part_of_the_mean_Hall_coefficient_1e-10_m3_C": 3.31}, {"percent_of_the_conductivity": 36.2, "part_of_the_mean_Hall_coefficient_1e-10_m3_C": -1.48}, {"percent_of_the_conductivity": 28.9, "part_of_the_mean_Hall_coefficient_1e-10_m3_C": -0.999}, {"percent_of_the_conductivity": 15.6, "part_of_the_mean_Hall_coefficient_1e-10_m3_C": -1.81}, {"percent_of_the_conductivity": 1.0, "part_of_the_mean_Hall_coefficient_1e-10_m3_C": -0.195}, {"percent_of_the_conductivity": 0.5, "part_of_the_mean_Hall_coefficient_1e-10_m3_C": -0.109}, {"percent_of_the_conductivity": 0.0, "part_of_the_mean_Hall_coefficient_1e-10_m3_C": -0.013}, {"percent_of_the_conductivity": 0.0, "part_of_the_mean_Hall_coefficient_1e-10_m3_C": -0.01}]}, "magnetoresistance": {"about": "The rise of the resistivity in a field, in % and to no finer than 0.001, for equal paths. It depends only on the field times the path. A mean is over fields and currents along x, y and z. These values have no lab check.", "transverse_mean": {"r²SCAN": {"100 T nm": 4.3, "1000 T nm": 97.0}, "PBEsol": {"100 T nm": 4.4, "1000 T nm": 100.0}, "LAK": {"100 T nm": 4.2, "1000 T nm": 95.0}, "HSE06": {"100 T nm": 3.9, "1000 T nm": 92.0}}, "longitudinal_mean": {"r²SCAN": {"100 T nm": 1.3, "1000 T nm": 21.0}, "PBEsol": {"100 T nm": 1.3, "1000 T nm": 21.0}, "LAK": {"100 T nm": 1.3, "1000 T nm": 22.0}, "HSE06": {"100 T nm": 1.2, "1000 T nm": 22.0}}, "in_r²SCAN_at_100_T_nm": {"field along x": {"current along x": 1.0, "current along y": 2.1, "current along z": 7.0}, "field along y": {"current along x": 2.1, "current along y": 1.0, "current along z": 7.0}, "field along z": {"current along x": 3.9, "current along y": 3.9, "current along z": 1.8}}}, "Fermi_surface": {"r²SCAN": {"rho_lambda_1e-16_ohm_m2": {"along a": 15.1, "along c": 23.5, "mean": 17.1}, "mean_speed_1e5_m_s": 3.47, "ballistic_conductance_1e15_S_m2": {"(001)": 0.347, "(100)": 0.458, "(110)": 0.489, "(101)": 0.457, "(111)": 0.488}}, "PBEsol": {"rho_lambda_1e-16_ohm_m2": {"along a": 15.2, "along c": 22.8, "mean": 17.1}, "mean_speed_1e5_m_s": 3.34, "ballistic_conductance_1e15_S_m2": {"(001)": 0.354, "(100)": 0.455, "(110)": 0.487, "(101)": 0.454, "(111)": 0.486}}, "LAK": {"rho_lambda_1e-16_ohm_m2": {"along a": 15.1, "along c": 23.6, "mean": 17.1}, "mean_speed_1e5_m_s": 3.53, "ballistic_conductance_1e15_S_m2": {"(001)": 0.347, "(100)": 0.458, "(110)": 0.489, "(101)": 0.457, "(111)": 0.488}}, "HSE06": {"rho_lambda_1e-16_ohm_m2": {"along a": 15.0, "along c": 27.5, "mean": 17.7}, "mean_speed_1e5_m_s": 4.2, "ballistic_conductance_1e15_S_m2": {"(001)": 0.308, "(100)": 0.45, "(110)": 0.484, "(101)": 0.449, "(111)": 0.483}}}, "at_0_K": {"Hall_coefficient_1e-10_m3_C": {"r²SCAN": {"equal_mean_free_paths": {"field along a": 0.737, "field along c": -3.56, "mean": -0.696}, "equal_relaxation_times": {"field along a": 2.02, "field along c": 0.054, "mean": 1.37}}}, "largest_change_of_a_component_with_finer_meshes_and_sheets_in_r²SCAN": {"equal_mean_free_paths": {"1e-10_m3_C": 0.002, "percent_of_the_largest_component": 0.1}, "equal_relaxation_times": {"1e-10_m3_C": 0.008, "percent_of_the_largest_component": 0.4}}}, "copper_calculated_likewise": {"Hall_coefficient_at_295_K_1e-10_m3_C": {"with_the_phonons'_scattering": {"r²SCAN": -0.399, "PBEsol": -0.389, "RPBE": -0.477}, "equal_mean_free_paths": {"r²SCAN": -0.357, "PBEsol": -0.358, "LAK": -0.35, "HSE06": -0.375}, "equal_relaxation_times": {"r²SCAN": -0.452, "PBEsol": -0.453, "LAK": -0.444, "HSE06": -0.472}}, "transverse_magnetoresistance_at_100_T_nm_percent": {"r²SCAN": 0.027, "PBEsol": 0.027, "LAK": 0.027, "HSE06": 0.028}}, "structure_in_r²SCAN": {"conventional_cell": {"lengths_A": [3.5001, 3.5001, 33.1796], "angles_deg": [90.0, 90.0, 90.0]}, "primitive_vectors_A": [[-1.75, 1.75, 16.5898], [1.75, -1.75, 16.5898], [1.75, 1.75, -16.5898]], "fractional_sites": [["Ti", 0.2219, 0.2219, 0.0], ["Ti", 0.9719, 0.4719, 0.5], ["Ti", 0.5281, 0.0281, 0.5], ["Ti", 0.7781, 0.7781, 0.0], ["Cu", 0.4047, 0.4047, 0.0], ["Cu", 0.1547, 0.6547, 0.5], ["Cu", 0.3453, 0.8453, 0.5], ["Cu", 0.5953, 0.5953, 0.0], ["Cu", 0.9023, 0.9023, 0.0], ["Cu", 0.6523, 0.1523, 0.5], ["Cu", 0.8477, 0.3477, 0.5], ["Cu", 0.0977, 0.0977, 0.0], ["P", 0.297, 0.297, 0.0], ["P", 0.047, 0.547, 0.5], ["P", 0.453, 0.953, 0.5], ["P", 0.703, 0.703, 0.0]]}, "notes_on_the_results": {"doubts": ["In HSE06 the program warned of a possible lower state, with a gap or unpaired spins, though true metals can get that warning too. None was searched for.", "The mean Hall coefficient's sign depends on the scattering: r²SCAN's for equal paths is the opposite of that for equal times, and so may be wrong.", "In r²SCAN its bands' parts of the mean Hall coefficient for equal paths nearly cancel, so unequal scattering could change even its sign."]}, "run_times": ["relaxation of the crystal in our DFT code, with no result as it ran out of memory: 591 s on 32 vCPUs (Intel Xeon).", "r²SCAN relaxation of the crystal, with a search for lower electronic states, in our DFT code (16 atoms): 310 s on one H100.", "r²SCAN Fermi sheets at 295 K, with their orbits in a magnetic field, in our DFT code, in which at least one calculation stopped for want of memory: 319 s on 16 vCPUs (Intel Xeon).", "r²SCAN Fermi sheets at 295 K, with their orbits in a magnetic field, in our DFT code (16 atoms): 393 s on 16 vCPUs (AMD EPYC 9755).", "r²SCAN Fermi sheets at 0 K, with their orbits in a magnetic field, in our DFT code, 2 runs (16 atoms): 285 to 495 s each on 16 vCPUs (Intel Xeon).", "PBEsol Fermi sheets at 295 K, with their orbits in a magnetic field, in our DFT code, in which at least one calculation stopped for want of memory: 611 s on 16 vCPUs (Intel Xeon).", "PBEsol Fermi sheets at 295 K, with their orbits in a magnetic field, in our DFT code (16 atoms): 131 s on 16 vCPUs (AMD EPYC).", "LAK Fermi sheets at 295 K, with their orbits in a magnetic field, in our DFT code, in which at least one calculation stopped for want of memory: 791 s on 16 vCPUs (Intel Xeon).", "LAK Fermi sheets at 295 K, with their orbits in a magnetic field, in our DFT code (16 atoms): 182 s on 16 vCPUs (AMD EPYC).", "HSE06 Fermi sheets at 295 K, with their orbits in a magnetic field, in our DFT code, in which at least one calculation stopped for want of memory: 3,558 s on 16 vCPUs (Intel Xeon).", "HSE06 Fermi sheets at 295 K, with their orbits in a magnetic field, in our DFT code (16 atoms): 565 s on 16 vCPUs (AMD EPYC).", "r²SCAN Fermi sheets at 295 K, for the sum over their triangles, in our DFT code (16 atoms): 1,750 s on 16 vCPUs (Intel Xeon).", "PBEsol Fermi sheets at 295 K, for the sum over their triangles, in our DFT code (16 atoms): 516 s on 16 vCPUs (Intel Xeon).", "LAK Fermi sheets at 295 K, for the sum over their triangles, in our DFT code (16 atoms): 218 s on 16 vCPUs (AMD EPYC).", "LAK Fermi sheets at 295 K, for the sum over their triangles, in our DFT code, in which at least one calculation stopped for want of memory (16 atoms): 685 s on 16 vCPUs (Intel Xeon).", "LAK Fermi sheets at 295 K, for the sum over their triangles, in our DFT code (16 atoms): 858 s on 32 vCPUs (AMD EPYC).", "HSE06 Fermi sheets at 295 K, for the sum over their triangles, in our DFT code (16 atoms): 1,904 s on 16 vCPUs (AMD EPYC).", "HSE06 Fermi sheets at 295 K, for the sum over their triangles, in our DFT code, in which at least one calculation stopped for want of memory (16 atoms): 5,156 s on 16 vCPUs (Intel Xeon).", "HSE06 Fermi sheets at 295 K, for the sum over their triangles, in our DFT code (16 atoms): 3,845 s on 32 vCPUs (AMD EPYC)."]}